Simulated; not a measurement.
{"formula": "La6Ir4Pd", "space_group": "I-42m", "property": "Bader charges", "method": {"name": "r²SCAN, with Bader's analysis of the density", "program": "our DFT code", "known_error": "In our tests on over 100 crystals, our DFT code's and VASP's mean charges of an element differed by 0.01 e in the median, and by about 0.3 e at most, in perchlorates, where our DFT code's match a calculation with all the electrons."}, "notes": ["A Bader charge is not an oxidation state: in a salt it's usually smaller, and in an alloy it also counts how the atoms share the space.", "Our own script averages the atoms' charges, and gives any maximum of the density on a bond between two like atoms of a non-metal or metalloid to those atoms.", "Electrons between the atoms, as in an electride, count as an atom's unless the density has a maximum there.", "The values leave out spin–orbit coupling."], "structure": {"cell": {"a": 5.854, "c": 16.509}, "sites": [["La", "4c", 0, 0.5, 0], ["La", "8i", 0.2334, 0.2334, 0.3214], ["Ir", "8i", 0.2301, 0.2301, 0.1385], ["Pd", "2a", 0, 0, 0]], "relaxed_in": "r²SCAN", "starting_structure": "a calculated one from the Alexandria database"}, "values": {"mean_charges_e": {"La": 1.31, "Ir": -1.75, "Pd": -0.88}, "mean_basin_volumes_Å3": {"La": 23.0, "Ir": 30.7, "Pd": 22.2}}, "ground_state": {"method": "r²SCAN", "program": "our DFT code", "energy_above_hull_meV_per_atom": 80, "magnetic_order": "none"}, "run_times": {"this_property": ["Our DFT code, r²SCAN single point with Bader charges (11 atoms, 288 k-points): 54 s on 4 vCPUs (Intel Xeon)."]}}